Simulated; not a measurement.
{"title": "Infrared bands before and after a step. First ligand exchange, on amorphous SiO₂ with 4.1 OH per nm²: SiMe₃(OEt) binds at O–H and loses OEt as EtOH", "sort": "first ligand exchange", "process": "Steps of this sort occur in an inhibitor's adsorption for area-selective deposition. These molecules and this surface are one of many combinations that were calculated for comparison, and need not be a working process.", "equation": "O–H* + SiMe₃(OEt) → O–SiMe₃* + EtOH", "notation": "A star marks what is bound to the surface. Me is methyl and OEt is ethoxo.", "surface": "amorphous SiO₂ with 4.1 OH per nm²", "molecules": ["SiMe₃(OEt), ethoxytrimethylsilane", "EtOH, ethanol"], "series": [{"series": "on several surfaces: SiMe₃(OEt) binds at X–H and loses OEt as EtOH", "what_changes": "the surface", "here": "amorphous SiO₂ with 4.1 OH per nm²"}, {"series": "on amorphous SiO₂ with 4.1 OH per nm²: SiMe₃L binds at O–H and loses L as HL", "what_changes": "the ligand L", "here": "OEt"}, {"series": "on amorphous SiO₂ with 4.1 OH per nm²: a precursor of Si binds at O–H and loses OEt as EtOH", "what_changes": "the rest of the precursor", "here": "SiMe₃(OEt)"}, {"series": "on amorphous SiO₂ with 4.1 OH per nm²: SiMe₃(OEt) binds at O–H and loses L as HL", "what_changes": "which ligand L reacts", "here": "OEt"}], "method": {"structures": "The slab was cut from a glass that the learned potential PET-MAD-S 1.6 quenched from the melt, and that r²SCAN+rVV10 relaxed to zero stress. Its lower part is held, and the cut bonds there are capped with H or OH. That potential chose which silanols to condense, and annealed the top, and r²SCAN+rVV10 then chose among several forms. This is one patch of 1.5 nm² of one glass, whose sites differ from each other and from other patches'. It has strained small rings, and hollows about 5 Å deep. A learned potential (or in a few steps a rule) proposed the step's product, and r²SCAN+rVV10 in our DFT code relaxed it and the surface before the step. Lower forms may exist. The periodic cell is 12.05 by 12.04 Å at 91°, with about 10 Å of vacuum along z. For this record each method relaxed all but the 34 held atoms again, in that same cell, by our quasi-Newton optimiser on VASP's forces, to 0.015 eV/Å unless a doubt says otherwise.", "dft": "Plane-wave PAW DFT in VASP 6.6.1, with a cutoff of 520 eV, the Γ point alone, Gaussian smearing of 0.01 eV, a dipole correction, and no spin unless a note says so. A value is r²SCAN+rVV10's unless it names another method.", "vibrations": "Each method's force constants are from central differences of its forces, at ±0.03 Å, or ±0.015 Å for an H on C, N, O, F or another H. Only the atoms whose positions are listed move: the added and the reacting groups, some other groups whose bond to H the step stretches, shortens or turns, and some of the atoms that hold them. The others are held in place, and atoms that a translation of the slab relates share their constants.", "bands": "A band gathers nearby modes with one assignment, and gives their summed intensity and their mean wavenumber, weighted by the intensities of r²SCAN+rVV10's modes. Another method's modes, and those with every moving H replaced by D, are matched by overlap, and left out where that is poor. Modes under 300 cm⁻¹ aren't given, nor the slab's own, nor most that are dark because like groups move out of phase. A band's coupling is the kinetic energy that the held neighbours would have as free masses, as a share of its own. It's stated from 4%, where the band is less sure, and the band is left out from 8%, or from 30% for a ligand's own motion. Some that are given still lie among the slab's own phonons, and would mix with them.", "assignments": "Our code makes the assignments, by each bond's share of the potential energy and the bends' kinetic energies. Shares are rough for bends, and for bonds in a ring or a bridge, so a name with a share under half is unsure too. “On” lists a group's bonded neighbours, and a dash says nothing of a bond's order. Symmetric and antisymmetric compare a bridge's bonds to like atoms, and otherwise the like bonds of the atom that is named first. A skeletal bend changes the directions of the named atom's bonds to heavy atoms. Its share is scaled down above 1100 cm⁻¹, where such motion is mostly recoil. A force constant is the Cartesian one between the bond's two atoms, along the bond, and not a valence one.", "intensities": "An intensity is the usual double-harmonic one, per mole of cells, for only the named directions of the field. The normal one is from the slope of the whole cell's dipole, so it includes the slab's screening, and is that for a field in the vacuum. That slope is found from the forces in fields of ±0.1 V/Å in PBEsol, and otherwise from the displacements. The in-plane one sums both directions, from PBEsol's Born charges by perturbation theory, with no dipole correction. These are rough on so few k-points, and what their sum misses zero by is taken off the slab's own heavy atoms. ", "anharmonicity": "“With anharmonicity” is an estimate for stretches of H, which takes each bond as a Morse oscillator whose exponent is from DFT's forces at ±0.06 Å, with one exponent for all of a carbon's H. It's rough for hydrogen-bonded groups."}, "known_errors": ["Against 27 measured bands of groups on oxides and nitrides, mostly as powders or films, r²SCAN+rVV10's wavenumbers (with anharmonicity for stretches of H, and otherwise harmonic) are a median 1.5% off, or 27 cm⁻¹, with 11 too high. 25 are within 6%, and the worst is 9% off. Of 24 differences of 20 cm⁻¹ or more between like bands, 19 have the right sign, and their median error is 60%. 2 more measured bands couldn't be matched with a calculated one. 1 hadn't finished, and couldn't turn the verdict. That missed our marks, which were a median of 2.5%, nine in ten within 6%, four signs in five, and differences to 50%.", "Intensities weren't checked on surfaces. In 21 measured bands of 8 small gases, r²SCAN+rVV10's are a median 18% off, and lie between 0.7 and 1.6 times the measured ones, which are themselves unsure by 10 to 20%.", "On 10 structures, letting one more shell of atoms move moved the bands above 1200 cm⁻¹ by a median of under 0.1% (at most 0.9%), and moved or split the lower ones by a median 0.7% (at most 7.4%). The former's intensities of over 10 km/mol changed by a median of under 1% (at most 87%).", "On 10 structures, a cutoff of 800 eV with finer grids (or on a metal a finer k-mesh and semicore shells) moved the bands above 1200 cm⁻¹ by a median 0.4% (at most 0.9%), and moved or split the lower ones by a median 0.2% (at most 2.1%). The former's intensities of over 10 km/mol changed by a median 3% (at most 25%).", "Wavenumbers are unscaled, and are for this one structure at rest, with its periodic images moving in phase. Overtones, Fermi resonances, line widths, temperature, other conformers and sites, and coupling to groups that are held are all left out."], "before_the_step": {"moving_atoms": "SiHO", "modes_given": "3 of 9", "bands": [{"assignment": "O–H stretch of OH on Si", "at": "O100", "modes": 1, "harmonic_per_cm": {"r²SCAN+rVV10": 3831, "rev-vdW-DF2": 3706, "PBEsol": 3733}, "with_anharmonicity_per_cm": 3645, "harmonic_with_D_per_cm": 2791, "bond_Å": {"r²SCAN+rVV10": 0.96, "rev-vdW-DF2": 0.971, "PBEsol": 0.971}, "force_constant_eV_per_Å2": 50.4}, {"assignment": "Si–O stretch of OH on Si", "at": "O100", "share_percent": 76, "mixed_with": "motion of the slab's own bonds (19%)", "coupling_percent": 5, "modes": 1, "harmonic_per_cm": {"r²SCAN+rVV10": 924, "rev-vdW-DF2": 897, "PBEsol": 899}, "harmonic_with_D_per_cm": 907, "bond_Å": {"r²SCAN+rVV10": 1.633, "rev-vdW-DF2": 1.649, "PBEsol": 1.646}, "force_constant_eV_per_Å2": 25.9}, {"assignment": "bend of OH on Si", "at": "O100", "share_percent": 65, "mixed_with": "motion of the slab's own bonds (19%); Si–O stretch of OH on Si (16%)", "coupling_percent": 6, "modes": 1, "harmonic_per_cm": {"r²SCAN+rVV10": 868, "rev-vdW-DF2": 850, "PBEsol": 852}, "normal_intensity_km_per_mol": {"r²SCAN+rVV10": 69, "rev-vdW-DF2": 72, "PBEsol": 67}, "in_plane_intensity_km_per_mol": {"PBEsol": 360}}], "agreement": "rev-vdW-DF2's wavenumbers lie a mean 2.8% below r²SCAN+rVV10's, and it agrees on the order of 1 of 1 pair of bands 20 to 200 cm⁻¹ apart. PBEsol's wavenumbers lie a mean 2.4% below r²SCAN+rVV10's, and it agrees on the order of 1 of 1 pair of bands 20 to 200 cm⁻¹ apart.", "positions_Å": "Si79 11.20 6.60 13.58; O100 11.11 5.31 14.58; H101 11.84 4.69 14.65"}, "after_the_step": {"moving_atoms": "Si₂C₃H₉O", "modes_given": "28 of 45", "bands": [{"assignment": "antisymmetric C–H stretch of CH₃ on Si", "at": "C103 C107 C111", "modes": 6, "harmonic_per_cm": {"r²SCAN+rVV10": 3101, "rev-vdW-DF2": 3016, "PBEsol": 3041}, "range_per_cm": [3093, 3114], "with_anharmonicity_per_cm": 2974, "harmonic_with_D_per_cm": 2293, "normal_intensity_km_per_mol": {"r²SCAN+rVV10": 11, "rev-vdW-DF2": 8.3, "PBEsol": 3.7}, "in_plane_intensity_km_per_mol": {"PBEsol": 17}, "bond_Å": {"r²SCAN+rVV10": 1.094, "rev-vdW-DF2": 1.102, "PBEsol": 1.104}, "force_constant_eV_per_Å2": 30.1}, {"assignment": "symmetric C–H stretch of CH₃ on Si", "at": "C103 C107 C111", "modes": 3, "harmonic_per_cm": {"r²SCAN+rVV10": 3015, "rev-vdW-DF2": 2937, "PBEsol": 2950}, "range_per_cm": [3012, 3018], "with_anharmonicity_per_cm": 2888, "harmonic_with_D_per_cm": 2167, "normal_intensity_km_per_mol": {"r²SCAN+rVV10": 3.0, "rev-vdW-DF2": 2.9, "PBEsol": 2.1}, "in_plane_intensity_km_per_mol": {"PBEsol": 4.3}, "bond_Å": {"r²SCAN+rVV10": 1.094, "rev-vdW-DF2": 1.103, "PBEsol": 1.104}, "force_constant_eV_per_Å2": 30.1}, {"assignment": "antisymmetric deformation of CH₃ on Si", "at": "C103 C107 C111", "modes": 6, "harmonic_per_cm": {"r²SCAN+rVV10": 1449, "rev-vdW-DF2": 1409, "PBEsol": 1385}, "range_per_cm": [1428, 1453], "harmonic_with_D_per_cm": 1045, "normal_intensity_km_per_mol": {"r²SCAN+rVV10": 7.2, "rev-vdW-DF2": 6.6, "PBEsol": 7.4}, "in_plane_intensity_km_per_mol": {"PBEsol": 17}}, {"assignment": "umbrella of CH₃ on Si", "at": "C103 C107 C111", "modes": 3, "harmonic_per_cm": {"r²SCAN+rVV10": 1273, "rev-vdW-DF2": 1245, "PBEsol": 1216}, "range_per_cm": [1271, 1279], "harmonic_with_D_per_cm": 1015, "normal_intensity_km_per_mol": {"r²SCAN+rVV10": 27, "rev-vdW-DF2": 23, "PBEsol": 29}, "in_plane_intensity_km_per_mol": {"PBEsol": 91}}, {"assignment": "antisymmetric Si–O stretch of O on two Si", "at": "O100", "modes": 1, "harmonic_per_cm": {"r²SCAN+rVV10": 1064, "rev-vdW-DF2": 1011, "PBEsol": 1014}, "harmonic_with_D_per_cm": 1065, "bond_Å": {"r²SCAN+rVV10": 1.632, "rev-vdW-DF2": 1.649, "PBEsol": 1.649}, "force_constant_eV_per_Å2": 24.3}, {"assignment": "rock of CH₃ on Si", "at": "C103 C107 C111", "share_percent": 75, "modes": 3, "harmonic_per_cm": {"r²SCAN+rVV10": 866, "rev-vdW-DF2": 846, "PBEsol": 836}, "range_per_cm": [861, 870], "harmonic_with_D_per_cm": 756}, {"assignment": "rock of CH₃ on Si", "at": "C103 C107 C111", "share_percent": 57, "mixed_with": "antisymmetric Si–C stretch of CH₃ on Si (29%)", "modes": 2, "harmonic_per_cm": {"r²SCAN+rVV10": 769, "rev-vdW-DF2": 751, "PBEsol": 745}, "range_per_cm": [764, 771], "harmonic_with_D_per_cm": 626}, {"assignment": "rock of CH₃ on Si", "at": "C103 C107 C111", "share_percent": 66, "mixed_with": "antisymmetric Si–C stretch of CH₃ on Si (30%)", "modes": 3, "harmonic_per_cm": {"r²SCAN+rVV10": 695, "rev-vdW-DF2": 678, "PBEsol": 669}, "range_per_cm": [673, 697], "harmonic_with_D_per_cm": 556, "normal_intensity_km_per_mol": {"r²SCAN+rVV10": 0.3, "rev-vdW-DF2": 0.4, "PBEsol": 0.4}}, {"assignment": "symmetric Si–C stretch of CH₃ on Si", "at": "C103 C107 C111", "share_percent": 62, "mixed_with": "symmetric Si–O stretch of O on two Si (21%); motion of the slab's own bonds (16%)", "coupling_percent": 18, "modes": 1, "harmonic_per_cm": {"r²SCAN+rVV10": 599, "rev-vdW-DF2": 577, "PBEsol": 585}, "harmonic_with_D_per_cm": 547, "bond_Å": {"r²SCAN+rVV10": 1.856, "rev-vdW-DF2": 1.867, "PBEsol": 1.861}, "force_constant_eV_per_Å2": 15.6}], "strongest_left_out_for_their_coupling": ["skeletal bend at Si on three C and O", "symmetric Si–O stretch of O on two Si"], "agreement": "rev-vdW-DF2's wavenumbers lie a mean 2.9% below r²SCAN+rVV10's, and it agrees on the order of 8 of 8 pairs of bands 20 to 200 cm⁻¹ apart. PBEsol's wavenumbers lie a mean 3.4% below r²SCAN+rVV10's, and it agrees on the order of 8 of 8 pairs of bands 20 to 200 cm⁻¹ apart.", "positions_Å": "Si79 11.20 6.63 13.60; O100 11.18 5.38 14.62; Si102 12.16 4.52 15.69; C103 13.35 3.52 14.69; H104 13.93 2.85 15.34; H105 12.83 2.89 13.96; H106 14.07 4.15 14.16; C107 10.97 3.49 16.67; H108 11.50 2.84 17.37; H109 10.36 2.85 16.02; H110 10.29 4.12 17.25; C111 13.04 5.75 16.76; H112 13.73 6.37 16.18; H113 12.34 6.42 17.27; H114 13.63 5.24 17.53"}, "difference_spectrum": {"about": "r²SCAN+rVV10's harmonic spectrum of the moving groups alone, after the step less before, for a field along the normal, with Gaussian lines 20 cm⁻¹ wide at half height. These are its largest peaks above 990 cm⁻¹ that come from the bands given, each as the km/mol of one line of the same height. A band that only shifts makes a loss beside a gain, though one of the two can be too low or too weak to be listed. Gases aren't included. Nor are any groups that were held, whose intensities can change by as much or more, as an adsorbate screens or turns them.", "peaks": [{"per_cm": 3831, "mostly": "O–H stretch of OH on Si"}, {"per_cm": 3103, "gain": 9.1, "mostly": "antisymmetric C–H stretch of CH₃ on Si"}, {"per_cm": 3015, "gain": 2.8, "mostly": "symmetric C–H stretch of CH₃ on Si"}, {"per_cm": 1450, "gain": 6.8, "mostly": "antisymmetric deformation of CH₃ on Si"}, {"per_cm": 1274, "gain": 25, "mostly": "umbrella of CH₃ on Si"}, {"per_cm": 1064, "mostly": "antisymmetric Si–O stretch of O on two Si"}], "held_groups": "By PBEsol's forces in fields of ±0.1 V/Å, and with each bond as a local mode, the held bonds' stretches' summed normal intensity goes from 92 to 98 km/mol for 5 O–H."}, "run_times": ["r²SCAN+rVV10 relaxation in VASP, after a rough warm-up in PBEsol, 2 runs (101 to 113 atoms): 1,854 to 1,930 s each on 32 vCPUs (AMD EPYC).", "r²SCAN+rVV10 force constants and dipole derivatives by finite differences in VASP, after a rough warm-up in PBEsol, 6 runs (101 to 113 atoms): 1,240 to 5,560 s each on 32 vCPUs (AMD EPYC, Intel Xeon).", "rev-vdW-DF2 relaxation in VASP, after a rough warm-up in PBEsol, 2 runs (101 to 113 atoms): 1,462 to 1,492 s each on 16 vCPUs (AMD EPYC, Intel Xeon).", "rev-vdW-DF2 force constants and dipole derivatives by finite differences in VASP, after a rough warm-up in PBEsol, 4 runs (101 to 113 atoms): 645 to 5,427 s each on 16 vCPUs (AMD EPYC).", "PBEsol relaxation in VASP, after a rough warm-up in PBEsol, 2 runs (101 to 113 atoms): 990 to 1,521 s each on 16 vCPUs (AMD EPYC).", "PBEsol force constants and dipole derivatives by finite differences in VASP, after a rough warm-up in PBEsol, 4 runs (101 to 113 atoms): 652 to 3,369 s each on 16 vCPUs (AMD EPYC, Intel Xeon).", "PBEsol Born charges by perturbation theory in VASP, after a rough warm-up in PBEsol, 2 runs (101 to 113 atoms): 2,007 to 5,100 s each on 16 vCPUs (AMD EPYC).", "PBEsol forces in two fields along the normal in VASP, after a rough warm-up in PBEsol, 2 runs (101 to 113 atoms): 286 to 307 s each on 16 vCPUs (AMD EPYC, Intel Xeon)."]}